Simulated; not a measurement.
{"material": "P4/nmm LaOCl(001) on Im-3m Ta(110)", "what": "A dielectric film's permittivity, and the inverse capacitance of its ideal interface, calculated in r²SCAN+rVV10", "check_against_measurements": "The interface capacitance from this method failed its check against measurements, so it is only an ideal, abrupt interface's and shouldn't be taken for a real device's. On six measured capacitors it did worse than guessing, being about 60 m²/F too low for two of amorphous Al₂O₃, for which sapphire stood in, and from 7 too low to 9 too high for the others. The permittivities were far better than guessing, but also missed the bars that were set beforehand: the static one through a few crystals with soft modes, and the electronic one narrowly.", "cell": {"method": "Both lattices are from r²SCAN+rVV10 in VASP, and the electrode is strained to fit the film. This is the pair's smallest fit, whose faces needn't be those that would grow. The learned potential PET-MAD, with D3's dispersion, relaxed 32 placings and chose the endings and how the two lie. r²SCAN+rVV10 in our DFT code then relaxed the stack to 0.01 eV/Å, within any symmetry that it nearly had, and with the electrode's last 3 Å held where that potential left it. The DFT runs have no spin. It wasn't searched for unstable modes, and nothing tests whether the two would react.", "film": {"bulk_lattice_lengths_A": [4.099, 4.099, 6.889], "atoms": 120, "thickness_between_outer_atoms_A": 33.1, "plane_at_the_interface_before_relaxing": "4 Cl"}, "electrode": {"bulk_lattice_lengths_A": [3.294, 3.294, 3.294], "atoms": 45, "thickness_between_outer_atoms_A": 9.4, "plane_at_the_interface_before_relaxing": "9 Ta", "strain_in_the_plane": "+1.6% and −4.2%"}, "shortest_distance_across": "2.58 Å, from the electrode's Ta to the film's Cl"}, "definitions": "The permittivity is along the film's normal. For a film of thickness t, 1/C per area is t/(ε ε₀) plus this one interface's inverse capacitance, and a capacitor's other interface adds its own. t counts from where the film would begin if all its atoms had the density of its middle, and each Å by which that plane is moved into the film adds 11.29/ε m²/F. A negative value only means that the film acts thinner than t. The added oxide thickness is the same quantity in Å of SiO₂. The electrode's imperfect screening is included. A small part of that, the Fermi level's rise within its bands, was worked out from its levels outside the program. Here t counts from 1.35 Å above the electrode's highest atom. Our DFT code's own output counts t from the input's dielectric_boundary, midway between the two sides, and lacks that small part, so it prints another value.", "with_relaxed_ions": {"method": "r²SCAN+rVV10, on 3×3 k-points with 0.15 eV of Gaussian smearing. A charged sheet over the film draws in 3×10¹² electrons per cm², and the values come from a straight line through the potential's change in the film. The ions relax in its field, at 0 K, with the film free along its normal and in shear but clamped in its plane. Constant forces cancel those that the first relaxation left.", "program": "Our DFT code (PAW, 500 eV)", "known_error": "The permittivity was a median of 4% from measurements at room temperature, on 39 crystals, but four of the five measured above 30 came out 18 to 110% too high. The inverse capacitance failed its check, and in trials on about 40 stacks a thicker film, a tighter relaxation or an electrode's finer k-mesh moved it by up to 0.8 m²/F, but for one that then fell into another structure.", "errors_from_the_lines_bend_and_any_leak_alone": {"permittivity": 0.03, "inverse_capacitance_m2_per_F": 0.06}, "static_permittivity": 10.5, "inverse_interface_capacitance_m2_per_F": -0.9, "added_oxide_thickness_A": -0.3}, "with_frozen_ions": {"method": "r²SCAN+rVV10, on 3×3 k-points with 0.15 eV of Gaussian smearing. A charged sheet over the film draws in 3×10¹² electrons per cm², and the values come from a straight line through the potential's change in the film. The ions are frozen.", "program": "Our DFT code (PAW, 500 eV)", "known_error": "The permittivity was 5% too high on average, against 36 measured crystals. This inverse capacitance wasn't compared with measurements. A k-mesh twice as fine moved it by up to 0.3 m²/F on ten electrodes. VASP repeated it within 0.5 on five of the six stacks that had a value in both codes.", "errors_from_the_lines_bend_and_any_leak_alone": {"permittivity": 0.003, "inverse_capacitance_m2_per_F": 0.04}, "electronic_permittivity": 3.95, "inverse_interface_capacitance_m2_per_F": -2.6, "added_oxide_thickness_A": -0.9}, "bulk_crystal": {"method": "The dielectric response of the film's bulk crystal in r²SCAN+rVV10, along the film's normal, at 0 K and in a fixed cell", "program": "our DFT code", "known_error": "Against measurements, the electronic value was 5% too high on average (41 crystals). The static one was a median of 5% off (43), but up to 60% too high where a mode is soft, and over three times too high in rutile.", "pressure_at_this_lattice_GPa": 0.2, "static_permittivity": 10.5, "electronic_permittivity": 3.95}, "structure": {"about": "As relaxed above. The first 120 atoms are the film's.", "cell_in_the_plane_A": [[8.198, 0.0], [0.0, 8.198]], "symbols": "Cl La O O La Cl Cl La O O La Cl Cl La O O La Cl Cl La O O La Cl Cl La O O La Cl Cl La O O La Cl Cl La O O La Cl Cl La O O La Cl Cl La O O La Cl Cl La O O La Cl Cl La O O La Cl Cl La O O La Cl Cl La O O La Cl Cl La O O La Cl Cl La O O La Cl Cl La O O La Cl Cl La O O La Cl Cl La O O La Cl Cl La O O La Cl Cl La O O La Cl Ta Ta Ta Ta Ta Ta Ta Ta Ta Ta Ta Ta Ta Ta Ta Ta Ta Ta Ta Ta Ta Ta Ta Ta Ta Ta Ta Ta Ta Ta Ta Ta Ta Ta Ta Ta Ta Ta Ta Ta Ta Ta Ta Ta Ta", "positions_A": "2.04 0.01 50.39; -0.01 2.06 48.99; -0.01 0.01 47.78; 2.04 2.06 47.78; 2.04 0.01 46.56; -0.01 2.06 45.23; 2.04 0.01 43.42; -0.01 2.06 42.09; -0.01 0.01 40.87; 2.04 2.06 40.87; 2.04 0.01 39.66; -0.01 2.06 38.33; 2.04 0.01 36.52; -0.01 2.06 35.19; -0.01 0.01 33.97; 2.04 2.06 33.97; 2.04 0.01 32.76; -0.01 2.06 31.43; 2.04 0.01 29.61; -0.01 2.06 28.28; -0.01 0.01 27.07; 2.04 2.06 27.07; 2.04 0.01 25.85; -0.01 2.06 24.53; 2.05 0.03 22.71; 8.19 2.05 21.37; 8.19 0.02 20.18; 2.04 2.06 20.09; 2.04 -0.01 18.95; 8.08 1.73 17.34; 2.04 4.11 50.39; -0.01 6.16 48.99; -0.01 4.11 47.78; 2.04 6.16 47.78; 2.04 4.11 46.56; -0.01 6.16 45.23; 2.04 4.11 43.42; -0.01 6.16 42.09; -0.01 4.11 40.87; 2.04 6.16 40.87; 2.04 4.11 39.66; -0.01 6.16 38.33; 2.04 4.11 36.52; -0.01 6.16 35.19; -0.01 4.11 33.97; 2.04 6.16 33.97; 2.04 4.11 32.76; -0.01 6.16 31.43; 2.04 4.11 29.61; -0.01 6.16 28.28; -0.01 4.11 27.07; 2.04 6.16 27.07; 2.04 4.11 25.85; 0.00 6.16 24.52; 2.04 4.09 22.71; 0.00 6.16 21.40; 8.20 4.08 20.15; 2.04 6.16 20.21; 2.05 4.12 18.95; 0.04 6.19 17.84; 6.14 0.01 50.39; 4.09 2.06 48.99; 4.09 0.01 47.78; 6.14 2.06 47.78; 6.14 0.01 46.56; 4.09 2.06 45.23; 6.14 0.01 43.42; 4.09 2.06 42.09; 4.09 0.01 40.87; 6.14 2.06 40.87; 6.14 0.01 39.66; 4.09 2.06 38.33; 6.14 0.01 36.52; 4.09 2.06 35.19; 4.09 0.01 33.97; 6.14 2.06 33.97; 6.14 0.01 32.76; 4.09 2.06 31.43; 6.14 0.01 29.61; 4.09 2.06 28.28; 4.09 0.01 27.07; 6.14 2.06 27.07; 6.14 0.01 25.85; 4.09 2.06 24.53; 6.14 0.03 22.71; 4.10 2.06 21.37; 4.09 0.04 20.15; 6.14 2.06 20.10; 6.13 8.17 18.95; 4.20 2.39 17.34; 6.14 4.11 50.39; 4.09 6.16 48.99; 4.09 4.11 47.78; 6.14 6.16 47.78; 6.14 4.11 46.56; 4.09 6.16 45.23; 6.14 4.11 43.42; 4.09 6.16 42.09; 4.09 4.11 40.87; 6.14 6.16 40.87; 6.14 4.11 39.66; 4.09 6.16 38.33; 6.14 4.11 36.52; 4.09 6.16 35.19; 4.09 4.11 33.97; 6.14 6.16 33.97; 6.14 4.11 32.76; 4.09 6.16 31.43; 6.14 4.11 29.61; 4.09 6.16 28.28; 4.09 4.11 27.07; 6.14 6.16 27.07; 6.14 4.11 25.85; 4.09 6.15 24.52; 6.15 4.09 22.71; 4.09 6.15 21.40; 4.10 4.09 20.18; 6.14 6.16 20.22; 6.16 4.14 18.95; 4.05 6.13 17.84; 3.87 0.69 6.00; 2.95 7.52 8.24; 3.87 0.70 10.61; 2.97 7.50 12.98; 3.86 0.69 15.33; 4.78 6.16 6.00; 3.87 4.79 8.24; 4.77 6.15 10.62; 3.86 4.79 12.99; 4.80 6.18 15.37; 1.13 0.69 6.00; 0.22 7.52 8.24; 1.13 0.69 10.61; 0.23 7.52 12.99; 1.20 0.68 15.23; 2.04 6.16 6.00; 1.13 4.79 8.24; 2.04 6.16 10.62; 1.12 4.82 12.98; 2.04 6.16 15.32; 2.95 3.42 6.00; 2.04 2.06 8.24; 2.95 3.42 10.61; 2.04 2.06 12.95; 2.88 3.44 15.23; 6.60 0.69 6.00; 5.69 7.52 8.24; 6.61 0.70 10.61; 5.69 7.51 12.96; 6.60 0.65 15.23; 7.51 6.16 6.00; 6.60 4.79 8.24; 7.51 6.16 10.62; 6.60 4.80 12.96; 7.49 6.14 15.37; 0.22 3.42 6.00; 7.51 2.06 8.24; 0.22 3.42 10.61; 7.51 2.07 12.99; 0.22 3.43 15.33; 5.69 3.42 6.00; 4.78 2.06 8.24; 5.68 3.42 10.61; 4.78 2.04 12.99; 5.69 3.47 15.23"}, "run_times": ["structure search with the learned potential PET-MAD and D3 (165 atoms): 160 s on 16 vCPUs (AMD EPYC).", "r²SCAN+rVV10 relaxation of the stack in our DFT code (165 atoms): 1,296 s on 16 vCPUs (Intel Xeon).", "r²SCAN+rVV10 gating of the stack with frozen ions in our DFT code (165 atoms): 609 s on 32 vCPUs (AMD EPYC).", "r²SCAN+rVV10 gating of the stack with relaxed ions in our DFT code (165 atoms): 2,099 s on 60 vCPUs (Intel Xeon).", "r²SCAN+rVV10 dielectric response of the bulk crystal in our DFT code (6 atoms): 34 s on 16 vCPUs (AMD EPYC)."]}